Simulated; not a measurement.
{"formula": "TaMoIr2", "space_group": "P4/mmm", "property": "electric field gradients and quadrupole couplings", "method": {"name": "r²SCAN", "program": "dft", "known_error": "These runs use's own PAW data, which differ from the ground state's."}, "notes": ["The gradients are for atoms at rest. Vzz is the tensor's principal value of largest size. A coupling is the size of eQVzz/h, for the isotope's tabulated quadrupole moment Q (Stone, IAEA, INDC(NDS)-0833, 2021).", "Spin–orbit coupling is left out, which can move the gradients at and beside Ta and Ir. In our tests it moved some heavy elements' by next to nothing, and Bi's in Bi₂Se₃ by over half."], "caution": "Some of these results are doubtful; see the notes after them.", "values": {"sites": {"Ta": {"Vzz_1e21_V_per_m2": 0.29, "asymmetry": 0.0, "isotope": "181Ta", "quadrupole_coupling_size_MHz": 22.3, "highest_NQR_line_MHz": 4.77}, "Mo": {"Vzz_1e21_V_per_m2": 2.29, "asymmetry": 0.0, "isotope": "95Mo", "quadrupole_coupling_size_MHz": 1.22, "highest_NQR_line_MHz": 0.365}, "Ir": {"Vzz_1e21_V_per_m2": 1.61, "asymmetry": 0.81, "Vzz_axis": "along c", "isotope": "191Ir", "quadrupole_coupling_size_MHz": 31.7, "highest_NQR_line_MHz": 17.5}}}, "structure": {"cell": {"a": 3.962, "c": 3.89}, "sites": [["Ta", "1a", 0, 0, 0], ["Mo", "1c", 0.5, 0.5, 0], ["Ir", "2e", 0, 0.5, 0.5]], "relaxed_in": "r²SCAN", "starting_structure": "a calculated one from the Alexandria database"}, "ground_state": {"method": "r²SCAN", "program": "dft", "energy_above_hull_meV_per_atom": 44, "magnetic_order": "none"}, "notes_on_the_results": {"notes": ["By Löwdin's projections in the DFT code, Ir's d orbitals hold 7.89 electrons, and dxy + dx²−y² − (dxz + dyz)/2 − dz² is +0.01, with z along the axis of Vzz. These counts move charge from anions to cations, so they compare only between sites with like neighbours, and to about 0.03 electron. A positive imbalance makes Vzz more positive, but uneven p orbitals, which aren't counted, often outweigh it.", "The gradient at Ir is less sure than the known error says.", "At Ta and Mo, a coarser mesh of k-points may change the gradient by up to a quarter, or by 0.04 × 10²¹ V/m² where it is small.", "Where the asymmetry is near 1, Vzz's sign and axis say little."]}, "run_times": {"this_property": ["r²SCAN single point with electric field gradients (4 atoms, 15,680 k-points): 2.4 min on 4 vCPUs (Intel Xeon).", "r²SCAN single point with electric field gradients on a coarser k-mesh as a check (4 atoms, 6,300 k-points): 88 s on 4 vCPUs (Intel Xeon).", "r²SCAN single point (4 atoms, 3,528 k-points): 17 s on 4 vCPUs (AMD EPYC).", "Together these used 17 vCPU-minutes."]}}